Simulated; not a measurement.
{"property": "formation energy and charge levels of a defect in a 2D semiconductor or insulator", "host": "monolayer h-BN (honeycomb)", "formula": "BN", "defect": "C on a site of B beside a vacancy on a site of N", "symbol": "C_B–v_N", "series": ["Atoms on a site of B, beside a vacancy on a site of N, in monolayer h-BN, with what is put in changing", "Monolayers with C on the site of a cation beside a vacancy on the site of an anion, with the host changing"], "method": "Plane-wave PAW DFT in our DFT code, on a free-standing monolayer that repeats only in its plane, with no symmetry and no vibrations. r²SCAN+rVV10 made 82 rough relaxations in a cell of 50 sites at one k-point, from different sites, remade bonds, random moves and net spins, and from the lowest neutral shapes among 120 relaxations in the learned potential PET-MAD and in another. r²SCAN+rVV10 relaxed the lowest few at each charge in the main cell of 162 sites at Γ, and HSE06, which has no dispersion here, relaxed the lowest few of those, and each charge's shape at the next. r²SCAN+rVV10 also tried HSE06's lowest. rev-vdW-DF2 relaxed only r²SCAN+rVV10's lowest, or failing that HSE06's. Each of these three functionals has its own lattice, which is held. Forces were brought under 0.025 eV/Å. The charges from −2 to +2 were tried. The screened hybrid is a single point on HSE06's structure. It is r²SCAN with a share of exact exchange that follows the sheet's calculated screening, from 18% at short range to 100% at long range. Spin–orbit coupling is only in the values that name it, which are single points with any moment along the normal. Each listed charge's lowest state in the main cell was tested by our DFT code's search for lower electronic states. A charged cell is corrected to a lone defect by our own form of the dielectric-slab correction (after Komsa and others, Phys. Rev. X 4, 031044), with r²SCAN+rVV10's static polarisabilities and the far atoms' potentials.", "lab_check_and_known_error": "This kind missed its lab check for levels, sites and ionisation energies, and passed it for the type of doping. The levels were measured by tunnelling in Mo and W dichalcogenides on substrates, while these sheets are free, and are themselves uncertain by 0.1 to 0.35 eV. With spin–orbit shifts added, HSE06's one-electron levels missed 21 measured depths by 0.30 eV on average (14% of the gap, against a mark of 10%), mostly by being shallower, and ordered 87% of clearly different pairs rightly. Its charge transition levels missed 12 by 0.29 eV (15%), the screened hybrid's by 0.27 (14%), and both ordered only 55% rightly. HSE06 had the measured type of doping in 24 of 26 cases, and the site, shape or spin in 10 of 14, some of them measured on thicker crystals, and two hosts' ionisation energies missed by 3% on average. Before doubtful measurements were set aside those were 25 of 29, 10 of 15 and, for three hosts, 6%. No formation energy was checked against a measurement. In r²SCAN+rVV10, and mostly in Mo and W dichalcogenides, a cell about twice as large moved formation energies and levels by 0.02 eV on average (under 1% of the mean energy or gap), though a shallow carrier's can move by 0.2. In that functional VASP repeated 49 formation energies to 0.02 eV on average (0.7% of their mean size), and 99 levels to under 0.01 eV (0.3% of the gap). In 59 cases from across this kind, a search with three times the starts found an HSE06 state that was over 0.1 eV lower (4% of a typical gap) at 10 of 195 charges, by up to 0.85 eV, though at none in a Mo or W dichalcogenide.", "definitions": "A defect counts as named while its guests stay near their sites and no other atom leaves its own by most of a bond. Other defects of the same atoms, such as swaps, weren't searched in full. Charge transition levels are thermodynamic, between the lowest shapes and spins found at each charge, and include the weakly screened energy of charging a sheet in vacuum. Of the band gaps, only the screened hybrid's and G₀W₀'s have that energy too, so a level just beyond another method's edge (a negative depth) can be inside a free sheet's gap. The screened hybrid's depths can be a few tenths of an eV too large, as its gap is mostly wider than G₀W₀'s and lacks spin–orbit coupling. A substrate or a dielectric would narrow the gap, and make donors and acceptors shallower. A carrier spreads over the cell if its mean weight on the outer half of the atoms is over 60% of that on all. A charge that is only such a carrier isn't counted, and a method that doesn't hold a charge has no value for its levels. A defect that is positive at mid-gap acts as a donor, and one that is negative as an acceptor, while a neutral one may still be a deep trap. There two charges are given where a level lies within 0.1 eV, and a neutral defect's spread carrier counts as given up. The screening length is 2π times the in-plane polarisability. One-electron levels are Kohn–Sham eigenvalues above that method's valence band, aligned by the far atoms with no charge correction. They're among the ten bands on either side of the last filled one, less those that spread over the cell. Without spin or spin–orbit coupling each holds two electrons. HSE06's solid reservoirs have r²SCAN+rVV10's cells, which are scaled to its own minimum unless they hold layers, chains or molecules. In a limit that is rich in one of the host's elements, the monolayer sets the other's, and no further compound is considered. A method in which the monolayer is unstable against its elements has no such limits. Heights count from the bent sheet, and nearest atoms are in Å from the defect's middle, with z along the normal. Moments are Hirshfeld's. A small v is a vacancy.", "notes": ["The bottom of this sheet's conduction band is a weakly bound state near the vacuum level, so depths from it are less sure.", "C_B–v_N(-1) bends or strains the whole cell, so its energy depends on the cell's size.", "C_B–v_N(-2) bends or strains the whole cell, so its energy depends on the cell's size.", "C_B–v_N(-2) fits the model of its charge poorly, so its correction is less sure."], "host_values": {"lattice_constants_Å": {"HSE06": [2.495], "r²SCAN+rVV10": [2.499], "rev-vdW-DF2": [2.509]}, "bonds_in_HSE06_Å": {"B–N": [1.44]}, "band_gap_eV": {"HSE06": 5.67, "screened hybrid": 7.72, "r²SCAN+rVV10": 5.21, "rev-vdW-DF2": 4.36, "r²SCAN+rVV10 with spin–orbit coupling": 5.21, "G₀W₀ from r²SCAN, on HSE06's structure": 7.34}, "valence_band_from_the_vacuum_eV": {"HSE06": -6.57, "screened hybrid": -7.85, "r²SCAN+rVV10": -6.04, "rev-vdW-DF2": -5.97, "r²SCAN+rVV10 with spin–orbit coupling": -6.04}, "static_screening_length_in_r²SCAN+rVV10_Å": 8.6, "formation_energy_eV_per_formula_unit": {"HSE06": -2.67, "r²SCAN+rVV10": -2.69, "rev-vdW-DF2": -2.55}}, "formation_energy_when_neutral_eV": {"from graphite, α-B and N₂ gas": {"HSE06": 10.3, "r²SCAN+rVV10": 10.39, "rev-vdW-DF2": 9.92}, "on the two limits": "They are lower bounds, since a guest's own compounds with the host's elements may form first, which can raise them by several eV.", "B-rich, with C from graphite": {"HSE06": 7.63, "r²SCAN+rVV10": 7.7, "rev-vdW-DF2": 7.37}, "N-rich, with C from graphite": {"HSE06": 7.63, "r²SCAN+rVV10": 7.7, "rev-vdW-DF2": 7.37}}, "energy_to_part_it_into_its_two_neutral_defects_eV": {"HSE06": 2.14, "r²SCAN+rVV10": 2.03, "rev-vdW-DF2": 2.08}, "charge_with_the_Fermi_level_at_mid_gap": {"HSE06": "0", "screened hybrid": "0", "r²SCAN+rVV10": "0", "rev-vdW-DF2": "0"}, "charges_stable_within_the_gap": {"HSE06": [1, 0, -1], "screened hybrid": [2, 1, 0, -1, -2]}, "charge_transition_levels": [{"transition": "(+2/+1)", "from_the_vacuum_eV": {"HSE06": -7.3, "screened hybrid": -7.45, "r²SCAN+rVV10": -7.2, "rev-vdW-DF2": -7.22, "r²SCAN+rVV10 with spin–orbit coupling": -7.2}, "above_the_valence_band_eV": {"HSE06": -0.73, "screened hybrid": 0.4, "r²SCAN+rVV10": -1.16, "rev-vdW-DF2": -1.24, "r²SCAN+rVV10 with spin–orbit coupling": -1.16}, "below_the_conduction_band_eV": {"HSE06": 6.4, "screened hybrid": 7.32, "r²SCAN+rVV10": 6.36, "rev-vdW-DF2": 5.61, "r²SCAN+rVV10 with spin–orbit coupling": 6.36}}, {"transition": "(+1/0)", "from_the_vacuum_eV": {"HSE06": -4.91, "screened hybrid": -4.87, "r²SCAN+rVV10": -4.82, "rev-vdW-DF2": -5.08, "r²SCAN+rVV10 with spin–orbit coupling": -4.82}, "above_the_valence_band_eV": {"HSE06": 1.66, "screened hybrid": 2.97, "r²SCAN+rVV10": 1.22, "rev-vdW-DF2": 0.9, "r²SCAN+rVV10 with spin–orbit coupling": 1.22}, "below_the_conduction_band_eV": {"HSE06": 4.01, "screened hybrid": 4.75, "r²SCAN+rVV10": 3.98, "rev-vdW-DF2": 3.47, "r²SCAN+rVV10 with spin–orbit coupling": 3.98}}, {"transition": "(0/-1)", "from_the_vacuum_eV": {"HSE06": -1.31, "screened hybrid": -1.37, "r²SCAN+rVV10": -1.43, "rev-vdW-DF2": -1.7, "r²SCAN+rVV10 with spin–orbit coupling": -1.43}, "above_the_valence_band_eV": {"HSE06": 5.26, "screened hybrid": 6.48, "r²SCAN+rVV10": 4.61, "rev-vdW-DF2": 4.28, "r²SCAN+rVV10 with spin–orbit coupling": 4.61}, "below_the_conduction_band_eV": {"HSE06": 0.41, "screened hybrid": 1.24, "r²SCAN+rVV10": 0.6, "rev-vdW-DF2": 0.09, "r²SCAN+rVV10 with spin–orbit coupling": 0.6}}, {"transition": "(-1/-2)", "from_the_vacuum_eV": {"HSE06": -0.39, "screened hybrid": -0.35, "r²SCAN+rVV10": -0.42, "rev-vdW-DF2": -0.76, "r²SCAN+rVV10 with spin–orbit coupling": -0.42}, "above_the_valence_band_eV": {"HSE06": 6.18, "screened hybrid": 7.49, "r²SCAN+rVV10": 5.62, "rev-vdW-DF2": 5.22, "r²SCAN+rVV10 with spin–orbit coupling": 5.62}, "below_the_conduction_band_eV": {"HSE06": -0.51, "screened hybrid": 0.23, "r²SCAN+rVV10": -0.42, "rev-vdW-DF2": -0.85, "r²SCAN+rVV10 with spin–orbit coupling": -0.42}}], "agreement_of_the_methods": "HSE06, r²SCAN+rVV10 and rev-vdW-DF2 agree on the sign of the formation energy from the elements, and span 0.47 eV, or 5% of the largest. HSE06, screened hybrid, r²SCAN+rVV10 and rev-vdW-DF2 agree on its charge at mid-gap. From the vacuum, the 4 functionals' (+2/+1) levels span 0.25 eV, or 4% of HSE06's gap. From the vacuum, the 4 functionals' (+1/0) levels span 0.26 eV, or 5% of HSE06's gap. From the vacuum, the 4 functionals' (0/-1) levels span 0.39 eV, or 7% of HSE06's gap. From the vacuum, the 4 functionals' (-1/-2) levels span 0.41 eV, or 7% of HSE06's gap.", "states": [{"charge": 2, "method": "HSE06", "net_spin_μB": 0, "structure": "One C lies on a site of B, with 2 N at 1.34 Å. A site of N is empty, and around it B–B is 2.78 Å, against 2.50 Å in the perfect sheet. The two sites are 1.44 Å apart.", "Bader_charges_e": ["C +0.92"], "one_electron_levels_in_the_gap_eV": {"HSE06": ["2.19: empty, 57% on B, 26% on C, 18% on N", "2.57: empty, 39% on B, 34% on C, 28% on N", "3.70: empty, 78% on B, 17% on N", "4.34: empty, 61% on B, 26% on N, 13% on C", "4.94: empty, 75% on B, 25% on N", "5.29: empty, 73% on B, 26% on N", "5.34: empty, 72% on B, 27% on N", "5.46 (×2): empty, 62% on B, 36% on N", "5.54: empty, 65% on B, 32% on N"], "r²SCAN+rVV10 with spin–orbit coupling": ["1.37 (×2): empty", "1.76 (×2): empty", "2.97 (×2): empty", "3.56 (×2): empty", "4.20 (×2): empty", "4.53 (×2): empty", "4.61 (×2): empty", "4.71 (×2): empty", "4.84 (×2): empty", "5.03 (×2): empty"]}, "charge_correction_eV": 3.49, "nearest_atoms": ["C 0.00 -0.72 0.01", "N 1.16 -1.39 0.01", "N -1.16 -1.39 0.01", "B -1.39 1.51 -0.01", "B 1.39 1.51 0.00", "N -1.23 2.87 -0.01", "N 1.23 2.87 -0.01", "N 2.48 0.71 0.00", "N -2.48 0.71 0.00", "B 2.49 -0.73 0.01", "B -2.49 -0.73 0.01", "B 1.23 -2.90 0.02", "B -1.23 -2.90 0.02", "N 0.00 -3.60 0.03", "B 0.00 3.63 -0.01"]}, {"charge": 1, "method": "HSE06", "net_spin_μB": 1, "structure": "One C lies 0.17 Å sideways from a site of B, with 2 N at 1.32 Å. A site of N is empty, and around it B–B is 2.16 Å, against 2.50 Å in the perfect sheet. The two sites are 1.44 Å apart.", "largest_moments_μB": ["C 0.49", "B 0.13", "B 0.13", "N 0.05", "N 0.05"], "Bader_charges_e": ["C +1.21"], "one_electron_levels_in_the_gap_eV": {"HSE06": ["0.28: up, filled, 49% on B, 30% on C, 20% on N", "3.30: up, empty, 43% on B, 31% on C, 26% on N", "4.84: up, empty, 61% on B, 25% on N, 14% on C", "5.61: up, empty, 75% on B, 24% on N", "3.11: down, empty, 47% on C, 36% on B, 17% on N", "3.64: down, empty, 50% on B, 27% on C, 23% on N", "5.11: down, empty, 59% on B, 25% on N, 16% on C", "5.63: down, empty, 75% on B, 24% on N"], "r²SCAN+rVV10 with spin–orbit coupling": ["0.36: filled", "2.37: empty", "2.51: empty", "2.92: empty", "3.94: empty", "4.30: empty", "4.86: empty", "4.90: empty", "5.05: empty", "5.11 (×3): empty", "5.19 (×2): empty"]}, "charge_correction_eV": 0.87, "nearest_atoms": ["C 0.00 -0.81 0.02", "N 1.17 -1.41 0.02", "N -1.17 -1.41 0.02", "B -1.08 1.59 0.00", "B 1.08 1.59 0.00", "N -2.33 0.82 0.01", "N 2.33 0.82 0.01", "B -1.23 -2.88 0.02", "B 1.23 -2.88 0.02", "B 2.43 -0.62 0.02", "B -2.43 -0.62 0.02", "N -1.22 3.00 0.00", "N 1.22 3.00 0.00", "N 0.00 -3.58 0.02", "B 0.00 3.76 0.00"]}, {"charge": 0, "method": "HSE06", "net_spin_μB": 0, "structure": "One C lies 0.52 Å along the normal and 0.10 Å sideways from a site of B, with 2 N at 1.38 Å. A site of N is empty, and around it B–B is 1.97 Å, against 2.50 Å in the perfect sheet. The two sites are 1.44 Å apart. The sheet bends by 0.2 Å across the cell.", "Bader_charges_e": ["C +0.85"], "one_electron_levels_in_the_gap_eV": {"HSE06": ["1.78: filled, 49% on C, 31% on B, 20% on N", "5.08: empty, 48% on B, 32% on C, 19% on N", "5.32: empty, 61% on B, 24% on N, 15% on C"], "r²SCAN+rVV10 with spin–orbit coupling": ["1.75 (×2): filled", "4.17 (×2): empty", "4.51 (×2): empty"]}, "nearest_atoms": ["C 0.00 -0.77 0.70", "B -0.98 1.54 -0.10", "B 0.99 1.54 -0.10", "N 1.16 -1.44 0.38", "N -1.16 -1.44 0.38", "N -2.29 0.77 -0.03", "N 2.29 0.77 -0.03", "B 2.38 -0.65 0.17", "B -2.38 -0.65 0.17", "B 1.22 -2.88 0.23", "B -1.22 -2.88 0.22", "N -1.21 2.97 -0.02", "N 1.21 2.97 -0.02", "N 0.00 -3.61 0.22", "B 0.00 3.73 -0.01"]}, {"charge": -1, "method": "HSE06", "net_spin_μB": 1, "structure": "One B lies 0.08 Å along the normal and 0.55 Å sideways from a site of N, with 1 C at 1.55 Å, 1 N at 1.65 Å and 1 B at 1.78 Å. One C lies 0.16 Å sideways from a site of B, with 2 N at 1.36 and 1.41 Å and 1 B at 1.55 Å. A site of B is empty, and around it N–N is 2.74 Å, against 2.50 Å in the perfect sheet. The sheet bends by 0.6 Å across the cell.", "largest_moments_μB": ["C 0.31", "B 0.24", "N 0.08", "N 0.06"], "Bader_charges_e": ["B +1.30", "C +0.26"], "one_electron_levels_in_the_gap_eV": {"HSE06": ["0.03: up, filled, 76% on N, 22% on B", "0.10: up, filled, 70% on N, 27% on B", "0.15: up, filled, 57% on N, 38% on B, 5% on C", "0.40: up, filled, 83% on N, 17% on B", "1.36: up, filled, 78% on N, 22% on B", "2.28: up, filled, 57% on N, 33% on B, 10% on C", "2.69: up, filled, 46% on N, 34% on B, 20% on C", "0.15: down, filled, 82% on N, 17% on B", "0.27: down, filled, 56% on B, 35% on N, 9% on C", "0.44: down, filled, 82% on N, 18% on B", "1.40: down, filled, 78% on N, 22% on B", "2.54: down, filled, 71% on N, 26% on B", "4.32: down, empty, 50% on B, 26% on C, 23% on N"], "r²SCAN+rVV10 with spin–orbit coupling": ["0.14: filled", "0.18: filled", "0.24: filled", "0.38 (×2): filled", "0.44: filled", "1.25: filled", "1.31: filled", "2.14: filled", "2.51: filled", "2.57: filled", "3.55: empty"]}, "charge_correction_eV": 0.94, "nearest_atoms": ["B 0.10 0.26 0.08", "C 0.50 -1.24 0.02", "N -1.55 0.17 -0.02", "N 1.75 -1.88 0.01", "B 1.67 1.09 0.14", "N -0.60 -2.04 -0.08", "N -0.56 2.55 0.93", "B -2.83 0.97 0.09", "B -1.80 -1.22 -0.09", "N 2.98 0.32 0.06", "B 3.01 -1.12 0.02", "B -0.61 -3.44 -0.13", "B 1.83 -3.34 -0.04", "B -1.74 3.17 0.57", "N 1.85 2.49 0.37", "B 0.59 3.22 0.61", "N -2.97 2.40 0.28", "N 0.64 -4.12 -0.10"], "next_states_found": [{"higher_by_eV": {"HSE06": 0.3}, "net_spin_μB": 1, "structure": "One C lies 0.66 Å along the normal from a site of B, with 2 N at 1.44 Å. A site of N is empty, and around it B–B is 1.90 Å, against 2.50 Å in the perfect sheet. The two sites are 1.44 Å apart. Of the host's atoms, these have drawn together: B–B from 2.50 to 1.90 Å. The sheet bends by 0.5 Å across the cell."}]}, {"charge": -2, "method": "HSE06", "net_spin_μB": 0, "structure": "One B lies 0.12 Å along the normal and 0.48 Å sideways from a site of N, with 1 C at 1.47 Å, 1 B at 1.71 Å and 1 N at 1.74 Å. One C lies 0.13 Å sideways from a site of B, with 2 N at 1.40 and 1.44 Å and 1 B at 1.47 Å. A site of B is empty, and around it N–N is 2.81 Å, against 2.50 Å in the perfect sheet. The sheet bends by 0.8 Å across the cell.", "Bader_charges_e": ["B +1.27", "C -0.07"], "one_electron_levels_in_the_gap_eV": {"HSE06": ["0.12: filled, 81% on N, 19% on B", "0.34: filled, 81% on N, 18% on B", "0.47: filled, 80% on N, 19% on B", "0.64: filled, 79% on N, 20% on B", "1.12: filled, 78% on N, 21% on B", "1.33: filled, 61% on B, 29% on N, 10% on C", "1.93: filled, 77% on N, 23% on B", "3.20: filled, 73% on N, 24% on B", "4.11: filled, 49% on B, 28% on C, 23% on N"], "r²SCAN+rVV10 with spin–orbit coupling": ["0.15 (×2): filled", "0.36 (×2): filled", "0.49 (×2): filled", "0.66 (×2): filled", "1.12 (×2): filled", "1.39 (×2): filled", "1.91 (×2): filled", "3.26 (×2): filled", "3.84 (×2): filled"]}, "charge_correction_eV": 3.64, "nearest_atoms": ["B 0.14 0.22 0.10", "C 0.49 -1.20 -0.07", "N -1.60 0.18 0.05", "B 1.62 1.06 0.28", "N 1.75 -1.89 -0.08", "N -0.64 -2.03 -0.17", "N -0.62 2.59 1.13", "B -2.84 0.95 0.18", "B -1.82 -1.22 -0.09", "N 2.96 0.30 0.15", "B 2.98 -1.13 0.02", "B 1.81 -3.32 -0.14", "B -0.64 -3.41 -0.22", "B -1.77 3.18 0.68", "N 1.81 2.48 0.54", "B 0.55 3.21 0.78", "N -3.01 2.40 0.37", "N 0.61 -4.12 -0.21"]}], "lowest_neutral_shapes_of_the_search": [{"method": "r²SCAN+rVV10, roughly, in the small cell", "above_the_lowest_eV": 0.0, "net_spin_μB": 0, "structure": "One C lies 0.51 Å along the normal and 0.09 Å sideways from a site of B, with 2 N at 1.39 Å. A site of N is empty, and around it B–B is 2.02 Å, against 2.50 Å in the perfect sheet. The two sites are 1.45 Å apart. The sheet bends by 0.2 Å across the cell."}, {"method": "r²SCAN+rVV10, roughly, in the small cell", "above_the_lowest_eV": 1.69, "net_spin_μB": 0, "structure": "One N lies 0.96 Å along the normal and 0.64 Å sideways from a site of N, with 1 C at 1.27 Å and 1 B at 1.48 Å. From it, that site's other neighbours are 1 B at 2.48 Å. One C lies 0.32 Å along the normal and 0.85 Å sideways from a site of N, with 2 N at 1.27 and 1.48 Å and 1 B at 1.60 Å. A site of B is empty. A site of N is empty, and around it B–B is 2.02 Å, against 2.50 Å in the perfect sheet. The sheet bends by 0.5 Å across the cell."}], "run_times": ["r²SCAN+rVV10 single point in our DFT code (50 atoms): 9 s on 4 vCPUs (AMD EPYC).", "r²SCAN+rVV10 rough relaxations of the search, up to eight in turn, in our DFT code, 16 runs (49 atoms): 32 to 2,571 s each on 4 vCPUs (AMD EPYC, Intel Xeon).", "relaxations with a learned potential, and not DFT (49 atoms): 9 s on one shared H100.", "relaxations with the learned potential PET-MAD, and not DFT (49 atoms): 163 s on 16 vCPUs (AMD EPYC).", "r²SCAN+rVV10 single point in our DFT code, 7 runs (161 to 162 atoms): 28 to 89 s each on 16 vCPUs (AMD EPYC).", "r²SCAN+rVV10 relaxation in our DFT code, 7 runs (161 atoms): 115 to 565 s each on 16 vCPUs (AMD EPYC).", "HSE06 single point in our DFT code (162 atoms): 16 s on one H200.", "HSE06 relaxation in our DFT code, 12 runs (161 atoms): 15 to 111 s each on one H200.", "HSE06 search for a lower electronic state in our DFT code, 5 runs (161 atoms): 27 to 34 s each on one H200.", "r²SCAN+rVV10 search for a lower electronic state in our DFT code, 5 runs (161 atoms): 173 to 224 s each on 16 vCPUs (AMD EPYC).", "screened hybrid single point in our DFT code (162 atoms): 33 s on one H200.", "screened hybrid single point with a search for a lower electronic state in our DFT code, 5 runs (161 atoms): 31 to 81 s each on one H200.", "rev-vdW-DF2 single point in our DFT code (162 atoms): 27 s on 16 vCPUs (AMD EPYC).", "rev-vdW-DF2 relaxation with a search for a lower electronic state in our DFT code, 5 runs (161 atoms): 93 to 478 s each on 16 vCPUs (AMD EPYC).", "r²SCAN+rVV10 spin–orbit single point in our DFT code (162 atoms): 14 s on one H200.", "r²SCAN+rVV10 spin–orbit single point with a search for a lower electronic state in our DFT code, 5 runs (161 atoms): 15 to 22 s each on one H200."]}